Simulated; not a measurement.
{"formula": "ZnCrRhO4", "space_group": "Imma", "property": "band gap", "method": {"name": "HSE06, without phonons or spin–orbit coupling", "program": "dft", "known_error": "In our tests on 44 magnetic insulators of 3d metals, HSE06 missed the measured gap, mostly an edge of absorption, by 0.7 eV on average, and was usually too wide."}, "notes": ["Whether the gap is direct is judged in the zone of the magnetic cell, which is twice as large as the crystal's primitive cell and folds its bands.", "Excitations within a partly filled d shell can absorb light far below this gap.", "The remaining notes are on the crystal's structure and ground state.", "r²SCAN+U can choose the wrong magnetic order, or give one to a crystal that really has none."], "values": {"band_gap_eV": 3.02, "gap_type": "direct", "least_direct_gap_eV": 3.02, "sizes_of_the_largest_moments_within_atomic_spheres_μB": {"Cr": 2.47}}, "structure": {"cell": {"a": 5.887, "b": 6.036, "c": 8.395}, "sites": [["Zn", "4e", 0, 0.25, 0.6299], ["Cr", "4c", 0.25, 0.25, 0.25], ["Rh", "4a", 0, 0, 0], ["O", "8h", 0, 0.0254, 0.2444], ["O", "8i", 0.2333, 0.25, 0.013]], "relaxed_in": "r²SCAN+U (U = 1 eV on Cr)", "starting_structure": "a calculated one from the Alexandria database"}, "ground_state": {"method": "r²SCAN+U", "program": "dft", "energy_above_hull_meV_per_atom": 0, "band_gap_eV": 1.49, "magnetic_order": "antiferromagnetic"}, "run_times": {"this_property": ["HSE06 single point with band energies (28 atoms, 24 k-points, bands at 2 k-points, spin-polarised): 69 s on 16 vCPUs (AMD EPYC)."]}}